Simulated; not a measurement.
{"material": "amorphous Si₂Ta₂O₉ on monolayer MoS₂", "family": "amorphous insulators on monolayer channels", "design": {"channel": "MoS2", "host": "Si", "guest": "Ta", "share": 0.5, "nitrogen": 0}, "what": "one periodic stack of amorphous Si₂Ta₂O₉ and monolayer MoS₂, with two interfaces", "formula": "Mo12Ta18H8O85S24Si18", "method": "A stack is periodic, with one perfect trigonal prismatic sheet of 12 formula units between the two faces of a film of the insulator. The film was melted and quenched alone by the learned potential PET-MAD, with every mass set to 25 u, and four hydrogens on each face, which extra anions balance (two H₂O in an oxide). Restraints kept it within 21 Å, the anions apart, and each hydrogen on an anion near its face. That potential, with D3's dispersion, laid the sheet on the film and set the stack's height. Then r²SCAN+rVV10 relaxed its atoms for up to about eight steps at Γ, and r²SCAN at one other k-point lined up the sheet and the film's middle by the potentials at their atoms. The insulator's edges are medians over 6 cells of the glass alone, which PET-MAD quenched and r²SCAN relaxed. They are from PBE0 with 1/ε∞ of exact exchange, in one snapshot of PET-MAD's zero-point and 300 K vibrations. The sheet is cut from the 2H crystal, as r²SCAN+rVV10 relaxes that. Its edges are the free sheet's in HSE06, each moved as spin–orbit coupling moves r²SCAN's. The code is our DFT code, but for the crystal, the spin–orbit shifts and the glass's ε∞, which are VASP's.", "check_against_measurements": {"summary": "This method failed its check, against 20 barriers for holes by photoemission on MoS₂ and WS₂ of one or more layers. A change of insulator was 1.31 eV off (root mean square), where 0.5 was allowed and predicting no change gives 1.28. The values were 1.0 eV off, and the worst, one each of TiO₂ and ZnO, 2.5 eV. Three changes of channel on silica were 0.95 eV off, against 0.57. Six conduction edges by internal photoemission were from 0.4 eV too low to 1.4 eV too high. These figures are from before hydrogen was tethered to the anions in the melt. The channel's gap, which the barrier for electrons subtracts, is unchecked, as are the density, the permittivity and the bonds.", "properties": {}}, "caveats": ["The barriers rest on the dipoles of the film's faces, which the potential and the assumed amount of hydrogen set, and the standard errors leave that out. The potential feels no long-range field, and nothing keeps a film unpolarised. So a stack's barriers are for the film's middle, between faces whose own can differ by 2 eV. An insulator that is grown on a sheet may meet it quite differently, and its screening of the sheet's gap isn't included.", "A stack has a gap if r²SCAN gives it over 0.3 eV at its one k-point. The others are averaged in, and the mean is unsound if they are the majority.", "By our own rule, a cell is partly crystallised if its cations' strongest Bragg peak is over half a perfect crystal's. Glassy ones have 0.15 to 0.4 of it, and some lie between.", "The hybrid's gaps of these glasses can miss those of real films by about 2 eV either way. Silica's is 9.9 eV against a measured 8.9 (Afanas'ev and Stesmans, 2000).", "The quick quench leaves defects in some films, such as molecules of water, or silicon with under four anions."], "against_photoemission": "This very pair wasn't compared. In the check's SiO₂ on monolayer MoS₂, the insulator's conduction edge over the channel's valence edge is 1.41 eV above one group's measured value. In the check's SiO₂ on multilayer MoS₂, the insulator's conduction edge over the channel's valence edge is 0.97 eV above one group's measured value. This design may miss by another amount.", "this_stack": {"electron_barrier_ev": 1.364, "hole_barrier_ev": 3.306, "r2scan_gap_at_one_k_point_ev": 1.721}, "mean_of_all_stacks": {"electron_barrier_ev": 1.245, "hole_barrier_ev": 3.424, "percent_with_a_gap": 100.0}, "partly_crystallised": false, "strongest_bragg_peak_of_the_cations": 0.278, "closest_pair_across_without_hydrogen": {"atoms": "S–O", "angstrom": 2.94}, "hydrogens_on_no_anion": 0, "oxygens_with_two_or_more_hydrogens": 0, "silicons_with_under_four_anions": 0, "quench_ps": 13.8, "structure_from_learned_potential": {"lattice_angstrom": [[11.0, 0.0, 0.0], [-5.5, 9.526, 0.0], [0.0, 0.0, 28.559]], "sites_fractional": [["Mo", 0.1682, 0.6642, 0.0642], ["S", 0.8348, 0.3324, 0.01], ["S", 0.8356, 0.331, 0.1188], ["Mo", 0.3353, 0.9978, 0.0644], ["S", 0.0018, 0.6632, 0.0098], ["S", 0.0028, 0.6646, 0.1188], ["Mo", 0.1676, 0.1633, 0.0638], ["S", 0.8345, 0.8289, 0.0091], ["S", 0.8346, 0.8324, 0.1179], ["Mo", 0.3349, 0.4981, 0.0646], ["S", 0.0014, 0.1646, 0.0089], ["S", 0.9983, 0.1616, 0.1166], ["Mo", 0.5009, 0.8307, 0.0645], ["S", 0.1687, 0.4985, 0.0096], ["S", 0.1676, 0.4974, 0.1186], ["Mo", 0.5036, 0.3311, 0.0645], ["S", 0.169, 0.9972, 0.0097], ["S", 0.1677, 0.9978, 0.1185], ["Mo", 0.6682, 0.6634, 0.0642], ["S", 0.3366, 0.3315, 0.0108], ["S", 0.3349, 0.3305, 0.1183], ["Mo", 0.8325, 0.996, 0.0629], ["S", 0.5014, 0.6643, 0.0101], ["S", 0.5019, 0.6644, 0.1189], ["Mo", 0.668, 0.1639, 0.0642], ["S", 0.335, 0.8314, 0.0101], ["S", 0.3345, 0.8312, 0.1188], ["Mo", 0.8358, 0.4981, 0.0646], ["S", 0.5018, 0.1642, 0.01], ["S", 0.5019, 0.1643, 0.1189], ["Mo", 0.0018, 0.8299, 0.0641], ["S", 0.6692, 0.497, 0.01], ["S", 0.6695, 0.4983, 0.119], ["Mo", 0.0013, 0.3314, 0.0638], ["S", 0.6648, 0.9957, 0.0096], ["S", 0.6687, 0.9974, 0.1186], ["Si", 0.7701, 0.0033, 0.7781], ["O", 0.602, 0.8865, 0.546], ["O", 0.7512, 0.1611, 0.9198], ["Ta", 0.6469, 0.6483, 0.6195], ["Ta", 0.0087, 0.9737, 0.7284], ["O", 0.0875, 0.4634, 0.2482], ["Ta", 0.165, 0.3398, 0.8557], ["Si", 0.2891, 0.5419, 0.687], ["O", 0.325, 0.4389, 0.2583], ["O", 0.4366, 0.7731, 0.4703], ["Ta", 0.9732, 0.9818, 0.6042], ["O", 0.9242, 0.9342, 0.6712], ["Ta", 0.9959, 0.3008, 0.7403], ["O", 0.9079, 0.7538, 0.2115], ["O", 0.5022, 0.6604, 0.5953], ["O", 0.4619, 0.1728, 0.4445], ["Ta", 0.096, 0.3918, 0.5301], ["O", 0.1396, 0.1466, 0.6292], ["O", 0.0791, 0.9444, 0.5658], ["O", 0.9553, 0.5028, 0.3179], ["O", 0.8641, 0.5054, 0.235], ["O", 0.8614, 0.039, 0.2215], ["O", 0.9188, 0.7784, 0.7473], ["O", 0.2604, 0.6148, 0.5498], ["O", 0.4796, 0.5625, 0.5086], ["O", 0.3268, 0.4855, 0.8205], ["O", 0.7137, 0.3328, 0.6497], ["O", 0.327, 0.361, 0.4508], ["O", 0.9171, 0.9993, 0.783], ["O", 0.246, 0.1525, 0.3928], ["O", 0.8317, 0.258, 0.2701], ["O", 0.5571, 0.3731, 0.8272], ["O", 0.4614, 0.3153, 0.52], ["O", 0.2199, 0.8169, 0.5876], ["O", 0.567, 0.2113, 0.5748], ["Si", 0.3789, 0.3922, 0.5041], ["O", 0.9057, 0.9515, 0.3075], ["O", 0.1981, 0.0497, 0.7149], ["O", 0.1248, 0.4748, 0.471], ["O", 0.329, 0.9995, 0.5203], ["O", 0.4591, 0.1681, 0.3508], ["O", 0.8134, 0.5591, 0.8033], ["O", 0.1216, 0.3241, 0.3983], ["O", 0.2116, 0.6065, 0.3935], ["O", 0.0256, 0.3227, 0.8055], ["O", 0.0733, 0.1892, 0.7167], ["O", 0.7618, 0.314, 0.8374], ["Ta", 0.404, 0.3747, 0.7987], ["Si", 0.3671, 0.1081, 0.3972], ["O", 0.0813, 0.1279, 0.4611], ["O", 0.8085, 0.1336, 0.7437], ["O", 0.9092, 0.3913, 0.7108], ["O", 0.2437, 0.2289, 0.8267], ["O", 0.0115, 0.8633, 0.4838], ["O", 0.3808, 0.3245, 0.7379], ["O", 0.9259, 0.237, 0.513], ["O", 0.6384, 0.5664, 0.2344], ["Si", 0.5803, 0.3069, 0.6183], ["Ta", 0.5845, 0.5991, 0.2959], ["O", 0.239, 0.346, 0.5372], ["Si", 0.8081, 0.6149, 0.242], ["O", 0.6634, 0.7115, 0.6815], ["Ta", 0.1308, 0.8229, 0.5232], ["Si", 0.5787, 0.8256, 0.3339], ["Si", 0.7875, 0.6217, 0.7559], ["O", 0.4326, 0.241, 0.6487], ["O", 0.6766, 0.9784, 0.312], ["O", 0.9424, 0.4271, 0.4038], ["Ta", 0.9272, 0.8157, 0.3464], ["O", 0.6296, 0.611, 0.7639], ["Ta", 0.8322, 0.2044, 0.866], ["O", 0.1993, 0.7675, 0.471], ["O", 0.7555, 0.509, 0.8921], ["O", 0.6056, 0.2926, 0.2753], ["Ta", 0.3267, 0.785, 0.4199], ["O", 0.0608, 0.2392, 0.2907], ["Ta", 0.274, 0.2326, 0.6764], ["Si", 0.5878, 0.7088, 0.7305], ["O", 0.8706, 0.0552, 0.5766], ["Si", 0.5758, 0.3141, 0.3289], ["Si", 0.0962, 0.4526, 0.4145], ["O", 0.8118, 0.7827, 0.5943], ["O", 0.8932, 0.6414, 0.3815], ["O", 0.2432, 0.6212, 0.6502], ["O", 0.9618, 0.584, 0.6452], ["O", 0.7112, 0.3775, 0.3625], ["O", 0.0359, 0.4248, 0.5869], ["O", 0.1703, 0.4628, 0.7262], ["O", 0.2599, 0.3769, 0.9116], ["Si", 0.9645, 0.9607, 0.4561], ["Si", 0.1915, 0.2394, 0.4233], ["O", 0.4789, 0.8241, 0.376], ["Ta", 0.448, 0.7058, 0.5305], ["O", 0.6422, 0.1136, 0.4991], ["O", 0.096, 0.8656, 0.329], ["O", 0.7319, 0.035, 0.8295], ["Si", 0.15, 0.3562, 0.2517], ["Si", 0.8765, 0.4939, 0.3669], ["O", 0.8214, 0.957, 0.4786], ["O", 0.1324, 0.2744, 0.202], ["O", 0.6148, 0.4679, 0.6062], ["Si", 0.7237, 0.437, 0.8411], ["O", 0.0239, 0.3835, 0.8893], ["O", 0.9944, 0.1466, 0.8712], ["Ta", 0.8655, 0.0853, 0.281], ["O", 0.0137, 0.6382, 0.5455], ["O", 0.6489, 0.8586, 0.7554], ["O", 0.7697, 0.5276, 0.7106], ["O", 0.5168, 0.4275, 0.3268], ["O", 0.4256, 0.6436, 0.7192], ["Si", 0.9317, 0.4269, 0.2675], ["O", 0.3129, 0.941, 0.3995], ["O", 0.4894, 0.7047, 0.2925], ["O", 0.9353, 0.9167, 0.4029], ["Ta", 0.4925, 0.1573, 0.5099], ["Ta", 0.1169, 0.6287, 0.6028], ["O", 0.6659, 0.7398, 0.3473], ["Si", 0.8422, 0.4604, 0.6774], ["Ta", 0.7644, 0.0485, 0.5202], ["O", 0.7972, 0.6574, 0.2971], ["O", 0.3125, 0.4193, 0.6629], ["H", 0.9001, 0.8358, 0.2184], ["H", 0.3551, 0.3861, 0.2392], ["H", 0.0443, 0.1847, 0.202], ["H", 0.6677, 0.2533, 0.2704], ["H", 0.9787, 0.0709, 0.85], ["H", 0.2925, 0.3741, 0.9431], ["H", 0.7239, 0.4507, 0.9196], ["H", 0.0338, 0.3972, 0.9229]]}, "structure_after_r2scan": {"lattice_angstrom": [[11.0, 0.0, 0.0], [-5.5, 9.526, 0.0], [0.0, 0.0, 28.559]], "sites_fractional": [["Mo", 0.132, 0.6417, 0.0624], ["S", 0.7989, 0.3096, 0.0085], ["S", 0.7992, 0.3078, 0.1177], ["Mo", 0.2987, 0.975, 0.0627], ["S", 0.9653, 0.6416, 0.008], ["S", 0.9665, 0.6421, 0.1174], ["Mo", 0.1312, 0.1405, 0.0626], ["S", 0.7983, 0.8072, 0.0076], ["S", 0.7978, 0.8088, 0.1169], ["Mo", 0.2989, 0.4752, 0.0628], ["S", 0.9654, 0.1414, 0.0075], ["S", 0.9631, 0.1394, 0.1163], ["Mo", 0.4651, 0.808, 0.0628], ["S", 0.1316, 0.4746, 0.0077], ["S", 0.1319, 0.475, 0.1172], ["Mo", 0.4673, 0.308, 0.0624], ["S", 0.1317, 0.9743, 0.008], ["S", 0.1314, 0.9746, 0.1176], ["Mo", 0.6319, 0.6413, 0.0625], ["S", 0.2994, 0.3076, 0.009], ["S", 0.3004, 0.3079, 0.1168], ["Mo", 0.7974, 0.9741, 0.0618], ["S", 0.4654, 0.6417, 0.008], ["S", 0.4654, 0.6412, 0.1176], ["Mo", 0.6323, 0.1411, 0.0626], ["S", 0.2989, 0.8087, 0.008], ["S", 0.2982, 0.808, 0.1174], ["Mo", 0.7998, 0.4754, 0.0631], ["S", 0.466, 0.1408, 0.0078], ["S", 0.466, 0.1414, 0.1174], ["Mo", 0.9651, 0.808, 0.0627], ["S", 0.6338, 0.4751, 0.0079], ["S", 0.6326, 0.475, 0.1175], ["Mo", 0.9652, 0.3079, 0.0625], ["S", 0.6301, 0.9736, 0.0078], ["S", 0.6325, 0.9745, 0.1174], ["Si", 0.7878, 0.011, 0.7784], ["O", 0.6102, 0.8934, 0.5467], ["O", 0.7736, 0.1536, 0.9222], ["Ta", 0.659, 0.6566, 0.6198], ["Ta", 0.0243, 0.9803, 0.7282], ["O", 0.0947, 0.4676, 0.25], ["Ta", 0.1847, 0.3515, 0.8547], ["Si", 0.3039, 0.5495, 0.6875], ["O", 0.3286, 0.4378, 0.2571], ["O", 0.442, 0.7779, 0.4712], ["Ta", 0.9834, 0.9921, 0.6045], ["O", 0.9358, 0.9444, 0.6717], ["Ta", 0.0106, 0.3075, 0.7405], ["O", 0.9172, 0.7572, 0.2118], ["O", 0.5134, 0.6675, 0.5959], ["O", 0.4689, 0.1823, 0.4443], ["Ta", 0.1028, 0.4001, 0.531], ["O", 0.1516, 0.1568, 0.6294], ["O", 0.0896, 0.9523, 0.5672], ["O", 0.963, 0.5073, 0.3196], ["O", 0.8716, 0.5091, 0.2367], ["O", 0.8592, 0.0381, 0.223], ["O", 0.9306, 0.7836, 0.7469], ["O", 0.2702, 0.6215, 0.5511], ["O", 0.4864, 0.5683, 0.5091], ["O", 0.3442, 0.4934, 0.8185], ["O", 0.7283, 0.3399, 0.6491], ["O", 0.3329, 0.3667, 0.4512], ["O", 0.9344, 0.0061, 0.7831], ["O", 0.2512, 0.1573, 0.3933], ["O", 0.8383, 0.2622, 0.272], ["O", 0.5735, 0.3794, 0.8278], ["O", 0.4647, 0.3194, 0.5213], ["O", 0.2319, 0.8247, 0.5878], ["O", 0.5829, 0.2218, 0.5737], ["Si", 0.3845, 0.3979, 0.5046], ["O", 0.9106, 0.9533, 0.3082], ["O", 0.2124, 0.0547, 0.7128], ["O", 0.1319, 0.4827, 0.4718], ["O", 0.3383, 0.0078, 0.5207], ["O", 0.464, 0.172, 0.3507], ["O", 0.8293, 0.5613, 0.8028], ["O", 0.1271, 0.3303, 0.3992], ["O", 0.215, 0.6114, 0.3938], ["O", 0.0393, 0.3309, 0.8054], ["O", 0.0919, 0.1973, 0.7176], ["O", 0.779, 0.326, 0.8455], ["Ta", 0.4228, 0.3827, 0.7982], ["Si", 0.373, 0.1137, 0.3972], ["O", 0.0875, 0.1332, 0.4615], ["O", 0.8253, 0.1373, 0.7422], ["O", 0.9226, 0.3973, 0.711], ["O", 0.2613, 0.2382, 0.8263], ["O", 0.0192, 0.8706, 0.4852], ["O", 0.3946, 0.3276, 0.7377], ["O", 0.9342, 0.2435, 0.5136], ["O", 0.6465, 0.5689, 0.2346], ["Si", 0.5955, 0.3161, 0.6176], ["Ta", 0.591, 0.6018, 0.2954], ["O", 0.244, 0.352, 0.5375], ["Si", 0.8164, 0.6196, 0.2424], ["O", 0.6764, 0.7173, 0.6822], ["Ta", 0.1398, 0.8295, 0.5235], ["Si", 0.586, 0.8273, 0.3345], ["Si", 0.8012, 0.6262, 0.7563], ["O", 0.4471, 0.2485, 0.6478], ["O", 0.6829, 0.9825, 0.3143], ["O", 0.9458, 0.4312, 0.4056], ["Ta", 0.9326, 0.8196, 0.3474], ["O", 0.6424, 0.6149, 0.7645], ["Ta", 0.852, 0.2115, 0.8687], ["O", 0.2072, 0.7737, 0.4721], ["O", 0.7694, 0.5358, 0.8913], ["O", 0.6102, 0.2965, 0.2751], ["Ta", 0.3348, 0.7897, 0.4197], ["O", 0.0665, 0.2402, 0.2906], ["Ta", 0.2884, 0.2393, 0.6761], ["Si", 0.6022, 0.715, 0.7314], ["O", 0.8794, 0.0648, 0.5777], ["Si", 0.5812, 0.3178, 0.3287], ["Si", 0.1007, 0.4584, 0.4154], ["O", 0.8221, 0.7935, 0.5944], ["O", 0.8957, 0.6441, 0.3826], ["O", 0.2574, 0.6289, 0.6509], ["O", 0.9755, 0.5933, 0.6467], ["O", 0.7162, 0.3791, 0.3625], ["O", 0.0442, 0.4327, 0.5882], ["O", 0.1849, 0.4697, 0.7266], ["O", 0.284, 0.393, 0.9097], ["Si", 0.9705, 0.9662, 0.4569], ["Si", 0.1974, 0.2451, 0.4237], ["O", 0.4845, 0.8243, 0.3766], ["Ta", 0.4571, 0.7126, 0.5312], ["O", 0.6494, 0.1185, 0.498], ["O", 0.1032, 0.8719, 0.3319], ["O", 0.7518, 0.0477, 0.8292], ["Si", 0.1536, 0.3572, 0.2512], ["Si", 0.8808, 0.4973, 0.3678], ["O", 0.8284, 0.9618, 0.4803], ["O", 0.1304, 0.2782, 0.2007], ["O", 0.6302, 0.4775, 0.6065], ["Si", 0.7395, 0.4483, 0.8434], ["O", 0.0431, 0.3906, 0.8902], ["O", 0.0175, 0.1574, 0.8708], ["Ta", 0.8699, 0.0881, 0.2819], ["O", 0.0247, 0.6449, 0.5467], ["O", 0.6651, 0.8636, 0.7572], ["O", 0.7806, 0.5315, 0.7109], ["O", 0.5233, 0.432, 0.3274], ["O", 0.4403, 0.6526, 0.7198], ["Si", 0.9392, 0.431, 0.2692], ["O", 0.3213, 0.9472, 0.4009], ["O", 0.4968, 0.7083, 0.2927], ["O", 0.9371, 0.9188, 0.4042], ["Ta", 0.5009, 0.1655, 0.5094], ["Ta", 0.1298, 0.6372, 0.604], ["O", 0.6717, 0.7413, 0.348], ["Si", 0.8551, 0.4664, 0.6778], ["Ta", 0.7718, 0.0559, 0.5207], ["O", 0.8037, 0.6622, 0.2974], ["O", 0.3292, 0.4281, 0.6636], ["H", 0.9058, 0.8384, 0.2158], ["H", 0.3588, 0.389, 0.2361], ["H", 0.0405, 0.1906, 0.1996], ["H", 0.6729, 0.2585, 0.2698], ["H", 0.0028, 0.0798, 0.8508], ["H", 0.2915, 0.373, 0.9429], ["H", 0.7249, 0.4917, 0.9204], ["H", 0.0591, 0.4114, 0.9235]]}, "definitions": "The barrier for holes is the channel's valence edge less the insulator's, and that for electrons is the insulator's conduction edge less the channel's. By our own rule, the glass's valence edge passes over one filled level for every 20 anions, which in oxides usually puts it 0.2 to 0.7 eV under the highest, and with nitrogen can put it further. Its conduction edge passes over up to as many empty levels that are spread over fewer than ten atoms.", "run_times": ["r²SCAN and HSE06 on the channel in our DFT code, 2 runs (3 to 12 atoms): 8 to 30 s each on 16 vCPUs (AMD EPYC, Intel Xeon).", "melt, quench and vibrations of the glass with PET-MAD, 6 runs (104 atoms): 1,718 to 2,191 s each on 4 vCPUs (AMD EPYC).", "r²SCAN relaxation of the glass in our DFT code, 6 runs (104 atoms): 182 to 539 s each on 16 vCPUs (AMD EPYC, Intel Xeon).", "levels of the glass in our DFT code, once with HSE06 and twice with dielectric-dependent PBE0, 6 runs (104 atoms): 229 to 577 s each on 16 vCPUs (AMD EPYC, Intel Xeon).", "melt and quench of the film with PET-MAD, 16 runs (129 atoms): 818 to 2,150 s each on 4 vCPUs (AMD EPYC, Intel Xeon).", "relaxation of the sheet on the film with PET-MAD and D3, 16 runs (165 atoms): 249 to 779 s each on 4 vCPUs (AMD EPYC, Intel Xeon).", "r²SCAN+rVV10 relaxation of the stack in our DFT code, 16 runs (165 atoms): 58 to 163 s each on 16 vCPUs (AMD EPYC, Intel Xeon)."]}